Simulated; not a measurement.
{"formula": "LiCuAl2S4", "space_group": "I-4", "property": "band gap", "method": {"name": "HSE06, without phonons or spin–orbit coupling, but for the values that name the coupling", "program": "dft", "known_error": "In our tests on 80 compounds of Cu or Ag, HSE06 missed the measured gap by 0.35 eV on average, and was usually too narrow."}, "structure": {"cell": {"a": 5.396, "c": 10.408}, "sites": [["Li", "2a", 0, 0, 0], ["Cu", "2c", 0, 0.5, 0.25], ["Al", "2b", 0, 0, 0.5], ["Al", "2d", 0, 0.5, 0.75], ["S", "8g", 0.2346, 0.2444, 0.6276]], "relaxed_in": "r²SCAN", "starting_structure": "a calculated one, made by putting other elements into a structure from the Materials Project or the Crystallography Open Database and relaxing it with the learned potential PET-OMat"}, "values": {"band_gap_eV": 3.62, "gap_type": "direct", "valence_top_at": "Γ", "conduction_bottom_at": "Γ", "least_direct_gap_eV": 3.62, "band_gap_with_spin_orbit_eV": 3.6}, "ground_state": {"method": "r²SCAN", "program": "dft", "energy_above_hull_meV_per_atom": 6, "band_gap_eV": 2.72, "magnetic_order": "none"}, "notes_on_the_results": {"notes": ["The gap with spin–orbit coupling is HSE06's, less the 0.02 eV that the coupling takes from the gap in r²SCAN on this structure."]}, "run_times": {"this_property": ["HSE06 single point with band energies (8 atoms, 75 k-points, bands at 5 k-points): 12 s on 16 vCPUs (Intel Xeon).", "r²SCAN+SOC single point with band energies (8 atoms, 75 k-points, with a search for the band edges over many further k-points): 12 s on 16 vCPUs (Intel Xeon).", "Together these used 6.4 vCPU-minutes.", "Of these, the runs added for a study of the band edges with spin–orbit coupling (methods run: r²SCAN+SOC) used 3.2 vCPU-minutes.", "A calculation may also rest on runs that weren't added for it."]}}